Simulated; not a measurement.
{"formula": "FeGaIrO6", "space_group": "P-31c", "property": "Mössbauer parameters", "of": {"nucleus": "193Ir"}, "method": {"name": "r²SCAN", "program": "dft", "known_error": "These runs use the DFT code's usual PAW data, as the ground state did."}, "notes": ["The hyperfine field rests on the calculated magnetic order, leaves out its orbital and dipolar parts, which can be as large, and isn't given as a value. It has hardly been tested at this nucleus, and may be several times off.", "Spin–orbit coupling is left out, which can move the gradients at and beside Ir. In our tests it moved some heavy elements' by next to nothing, and Bi's in Bi₂Se₃ by over half.", "The gradients are those of the magnetic state, whose order, uneven filling of the orbitals or slight distortion can give a site a gradient or an asymmetry that the structure's symmetry forbids.", "The gradient at Ir depends on how its open d shell is filled, which spin–orbit coupling, left out here, can change. In our tests on four salts of Fe with nearly degenerate d orbitals, the splittings were mostly 1.6 to 3 times too large.", "The remaining notes are on the crystal's structure and ground state.", "A non-collinear magnetic order, of which none was calculated, may be lower.", "The ground state's band edges weren't searched for again with spin–orbit coupling, so its gap with that may be too wide. The ground state's two gaps alone don't show whether spin–orbit coupling has inverted the bands.", "With spin–orbit coupling a gap in r²SCAN+U is usually too narrow, unless the bands are inverted, so it needn't be nearer the real one than the gap without.", "The magnetic orders were compared without spin–orbit coupling, which is strong on Ir, and can change which is lowest.", "r²SCAN+U can choose the wrong magnetic order, or give one to a crystal that really has none."], "caution": "The crystal's structure or ground state is in some doubt; see the notes after the results.", "structure": {"cell": {"a": 4.989, "c": 8.651}, "sites": [["Fe", "2b", 0, 0, 0], ["Ga", "2c", "1/3", "2/3", 0.25], ["Ir", "2d", "2/3", "1/3", 0.25], ["O", "12i", 0.0059, 0.3459, 0.6292]], "relaxed_in": "r²SCAN+U (U = 2.5 eV on Fe)", "starting_structure": "a calculated one from the Alexandria database"}, "values": {"sites": {"Ir": {"isomer_shift_mm_per_s": 0.72, "quadrupole_splitting_mm_per_s": 0.94, "Vzz_1e21_V_per_m2": 6.03, "asymmetry": 0.3, "Vzz_axis": "at 53° to its shortest bond (to O)", "contact_hyperfine_field_T": null}}}, "ground_state": {"method": "r²SCAN+U", "program": "dft", "energy_above_hull_meV_per_atom": 88, "magnetic_order": "antiferromagnetic"}, "notes_on_the_results": {"notes": ["The parameters are for atoms at rest. Velocities are for the γ ray of 73 keV. They are calculated without the U, on the structure and in the magnetic order that r²SCAN+U gave. The splitting has the sign of eQVzz, for the ground level's tabulated quadrupole moment Q of +751 mb (Stone, IAEA, INDC(NDS)-0833, 2021).", "At Ir the calculation gives a contact hyperfine field of size 72.4 T.", "By Löwdin's projections in the DFT code, Ir's d orbitals hold 6.59 electrons, and dxy + dx²−y² − (dxz + dyz)/2 − dz² is −0.03, with z along the axis of Vzz. These counts move charge from anions to cations, so they compare only between sites with like neighbours, and to about 0.03 electron. A positive imbalance makes Vzz more positive, but uneven p orbitals, which aren't counted, often outweigh it.", "The isomer shift is against Ir metal, from the density at the nucleus by a straight line that is fitted to the measured shifts of 7 sites. So few sites make the known error itself unsure, and five of them are complex ions, which we calculated in salts of our own choice.", "The remaining notes are on the crystal's structure and ground state.", "In its magnetic order, a distortion strains the crystal by up to 0.3% and shifts atoms by up to 0.02 Å, which is averaged out in the structure that is given.", "The electrons with a U may settle in several states, and this is the lowest that a search found in this cell.", "The crystal has moments on Ir, which has no U, and in our tests on such compounds so narrow a gap in r²SCAN+U was typically a seventh of HSE06's."]}, "run_times": {"this_property": ["r²SCAN single point with electric field gradients (36 atoms, 108 k-points, spin-polarised): 2.6 min on 16 vCPUs (Intel Xeon).", "r²SCAN single point, 3 runs (36 atoms, spin-polarised): from 27 s (24 k-points) to 1.7 min (108 k-points) on 16 vCPUs (AMD EPYC), summing to 3.4 min.", "Together these used 95 vCPU-minutes."]}}